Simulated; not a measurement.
{"series": "Mn on Zn's site in different crystals", "what_changes": "the host, in order of its band gap", "about": "These values are gathered from the members' own records, and the series may have further members that aren't given here. A pair of members is compared in the methods that have both. The methods disagree on it if two put it in opposite orders, each by more than any stated margin, and it's otherwise too close to tell if one is within that margin. Signs are counted likewise. A percentage is null where the mean size is within the margin. Agreement between methods doesn't show that they're right.", "quantities": [{"quantity": "the donor level, at which it stops being positive, in eV below the conduction-band bottom", "methods_and_checks": ["Each member is one guest atom in a supercell at one k-point, corrected for the cell's size, and usually by a larger cell in r²SCAN, which in narrow gaps has four. With VASP its structures were searched for in PBEsol and relaxed in r²SCAN, with rVV10 where that is named. The hybrids HSE06 and DD-RSH-CAM, in our DFT code, start mainly from those and from each other's, and r²SCAN's levels are set against HSE06's band edges, so the three aren't independent. Spin–orbit coupling is left out. Where an element has several sites, members may be on different ones. A value that isn't settled is left out, and the members' own records have further doubts. On 104 measured levels r²SCAN was 14% of the gap off on average, which passed our mark. It missed on 3d metals on a site and in Ge. On 105 measured levels HSE06 was 13% of the gap off on average, which passed our mark. It missed on 3d metals on a site, on interstitials and in Ge. On 98 measured levels DD-RSH-CAM was 16% of the gap off on average, which passed our mark. It missed on 3d metals on a site, on interstitials, in Ge, on single acceptors, on interstitial hydrogen and on 3d metals. The tests of the method as it's run here weren't blind: the calculation, and our rules for which values count, were refined after results on those cases had been seen, though nothing was fitted to them. In earlier blind tests against measurement, all three passed our mark on hydrogen and missed it on single donors, and r²SCAN passed it on 3d metals and missed it on single acceptors. A level in the gap is never negative, so the tally of signs says nothing here."], "members": [{"member": "ZnO (P6_3mc)", "r²SCAN": 1.13, "HSE06": 1.43, "DD-RSH-CAM": 2.31}, {"member": "ZnInGaO4 (R3m)", "note": "It isn't settled in DD-RSH-CAM.", "r²SCAN": 0.5, "HSE06": 0.85}, {"member": "ZnTe (F-43m)", "note": "None was found in each method. It was also given starting structures that our other runs suggested, which other members may have lacked."}, {"member": "ZnSe (F-43m)", "note": "None was found in HSE06 and DD-RSH-CAM. None is counted, though there may be one, in r²SCAN."}, {"member": "MgZn7Se8 (F-43m)", "note": "None was found in HSE06 and DD-RSH-CAM. None is counted, though there may be one, in r²SCAN."}, {"member": "Zn4SeS3 (P-43m)", "note": "None was found in HSE06 and DD-RSH-CAM. It has no larger supercell.", "r²SCAN": 2.91}, {"member": "MgZnSe2 (P-4m2)", "note": "None was found in HSE06. It isn't settled in DD-RSH-CAM. It has no larger supercell.", "r²SCAN+rVV10": 2.76}, {"member": "MgZnO2 (Pmc2_1)", "r²SCAN": 2.02, "HSE06": 2.25, "DD-RSH-CAM": 3.37}, {"member": "ZnS (F-43m)", "note": "None was found in HSE06. None is counted, though there may be one, in r²SCAN. It isn't settled in DD-RSH-CAM."}], "agreement": {"margin": 0.05, "all methods": {"on_each_member's_sign": {"agree": 3, "disagree": 0}, "on_each_pair's_order": {"agree": 3, "disagree": 0}}, "HSE06 against r²SCAN": {"on_each_member's_sign": {"agree": 3, "disagree": 0}, "on_each_pair's_order": {"agree": 3, "disagree": 0}, "mean_difference": 0.293, "mean_absolute_difference_as_percent_of_the_mean_size": 24.1, "mean_absolute_difference_in_changes_between_members_as_percent_of_their_mean_size": 7.9}, "DD-RSH-CAM against r²SCAN": {"on_each_member's_sign": {"agree": 2, "disagree": 0}, "on_each_pair's_order": {"agree": 1, "disagree": 0}, "mean_difference": 1.27, "mean_absolute_difference_as_percent_of_the_mean_size": 80.3, "mean_absolute_difference_in_changes_between_members_as_percent_of_their_mean_size": 19.1}}}, {"quantity": "formation energy from the elements at 0 K, with the Fermi level in mid-gap, in eV", "methods_and_checks": ["The guest comes from its element at 0 K, and any atom that it replaces returns to its own, so no compound limits their chemical potentials. The Fermi level is in the middle of HSE06's gap, and each method has its own lowest charge there. The elements have r²SCAN's structures and magnetic orders in each method, but for weak moments and moves worth under 0.05 eV, and any change that r²SCAN found in a larger supercell is added in each. Unless it's noted otherwise, the r²SCAN and rev-vdW-DF2 values are VASP's, shifted by our DFT code's difference from it on single points in r²SCAN. The HSE06 value comes from the same code and supercells as its levels, with no dispersion forces. The rev-vdW-DF2 value comes from single points in VASP on r²SCAN's structures and spins, at each charge within 0.5 eV of the lowest in r²SCAN. HSE06's and rev-vdW-DF2's formation energies haven't been checked against measurements."], "members": [{"member": "ZnO (P6_3mc)", "note": "The charge in mid-gap is +1 in r²SCAN, 0 in HSE06, +1 in rev-vdW-DF2. HSE06's value rests on elemental Mn, and a hybrid is poorly suited to a magnetic metal.", "r²SCAN": -0.73, "HSE06": -1.11, "rev-vdW-DF2": -0.3}, {"member": "ZnInGaO4 (R3m)", "note": "The charge in mid-gap is +1 in r²SCAN, +1 in HSE06, +2 in rev-vdW-DF2. HSE06's value rests on elemental Mn, and a hybrid is poorly suited to a magnetic metal.", "r²SCAN": -1.66, "HSE06": -1.88, "rev-vdW-DF2": -1.21}, {"member": "ZnTe (F-43m)", "note": "HSE06's value rests on elemental Mn, and a hybrid is poorly suited to a magnetic metal. It was also given starting structures that our other runs suggested, which other members may have lacked.", "r²SCAN+rVV10": -0.05, "HSE06": -0.61, "rev-vdW-DF2": 0.71}, {"member": "ZnSe (F-43m)", "note": "HSE06's value rests on elemental Mn, and a hybrid is poorly suited to a magnetic metal.", "r²SCAN": -0.21, "HSE06": -0.77, "rev-vdW-DF2": 0.59}, {"member": "MgZn7Se8 (F-43m)", "note": "HSE06's value rests on elemental Mn, and a hybrid is poorly suited to a magnetic metal.", "r²SCAN": -0.24, "HSE06": -0.81, "rev-vdW-DF2": 0.61}, {"member": "Zn4SeS3 (P-43m)", "note": "HSE06's value rests on elemental Mn, and a hybrid is poorly suited to a magnetic metal. It has no larger supercell.", "r²SCAN": -0.26, "HSE06": -0.82, "rev-vdW-DF2": 0.52}, {"member": "MgZnSe2 (P-4m2)", "note": "HSE06's value rests on elemental Mn, and a hybrid is poorly suited to a magnetic metal. It has no larger supercell.", "r²SCAN+rVV10": -0.28, "HSE06": -0.87, "rev-vdW-DF2": 0.51}, {"member": "MgZnO2 (Pmc2_1)", "note": "The charge in mid-gap is 0 in r²SCAN, 0 in HSE06, +1 in rev-vdW-DF2. HSE06's value rests on elemental Mn, and a hybrid is poorly suited to a magnetic metal.", "r²SCAN": -0.51, "HSE06": -1.11, "rev-vdW-DF2": 0.03}, {"member": "ZnS (F-43m)", "note": "HSE06's value rests on elemental Mn, and a hybrid is poorly suited to a magnetic metal.", "r²SCAN": -0.28, "HSE06": -0.84, "rev-vdW-DF2": 0.48}], "agreement": {"margin": 0.1, "all methods": {"on_each_member's_sign": {"agree": 2, "disagree": 6, "too_close_to_tell": 1}, "on_each_pair's_order": {"agree": 24, "disagree": 0, "too_close_to_tell": 12}}, "rev-vdW-DF2 against HSE06": {"on_each_member's_sign": {"agree": 2, "disagree": 6, "too_close_to_tell": 1}, "on_each_pair's_order": {"agree": 24, "disagree": 0, "too_close_to_tell": 12}, "mean_difference": 1.2, "mean_absolute_difference_as_percent_of_the_mean_size": 122.0, "mean_absolute_difference_in_changes_between_members_as_percent_of_their_mean_size": 76.6}, "r²SCAN against HSE06": {"on_each_member's_sign": {"agree": 7, "disagree": 0}, "on_each_pair's_order": {"agree": 14, "disagree": 0, "too_close_to_tell": 7}, "mean_difference": 0.493, "mean_absolute_difference_as_percent_of_the_mean_size": 47.0, "mean_absolute_difference_in_changes_between_members_as_percent_of_their_mean_size": 36.0}, "r²SCAN+rVV10 against HSE06": {"on_each_member's_sign": {"agree": 1, "disagree": 0, "too_close_to_tell": 1}, "on_each_pair's_order": {"agree": 1, "disagree": 0}, "mean_difference": 0.575, "mean_absolute_difference_as_percent_of_the_mean_size": 77.7, "mean_absolute_difference_in_changes_between_members_as_percent_of_their_mean_size": 11.5}}}]}